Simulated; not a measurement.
{"formula": "MgSn", "space_group": "Amm2", "property": "orbital make-up of the electronic states", "method": {"name": "r²SCAN, with Löwdin's projections of the states", "program": "our DFT code", "known_error": "In our tests on 61 crystals, our DFT code and VASP agreed within 0.05 eV on a centre and 1 point on a share nine times in ten, but another choice of orbitals often changes a share by 10 to 60% of itself, and typically moves a centre by 0.1 eV, or by 0.3 for an early metal's d and 0.7 for a metal's p."}, "notes": ["Our DFT code projects the states on free atoms' orbitals, made orthogonal by Löwdin's method, and our own script averages over energy, so counts and shares are approximate.", "A shell's centre is the mean energy of the middle 80% of its filled states, over all its element's atoms, and its marks are the means around their 10% and 90% points. Its count includes its share of the bonds, so a formally empty shell has one too.", "Energies are from the Fermi level, and states are counted down to −17 eV. A shell may have gaps between its marks, so its centre is a mean and needn't be a level. Weight in a distant band can pull a mark far out, and the centre too.", "Densities of states are of both spins, and are converged to about 5%, except beside narrow peaks and in dips. Those at the Fermi level are averaged over about 0.1 eV, so beside a steep edge they take in its tail.", "The rest of the states lies in shells that aren't named, such as most elements' outer s, or in no orbital, as between the atoms. Most metals' empty p shells aren't projected on, so their neighbours' counts and shares take in part of that weight.", "These states are calculated without spin–orbit coupling, which would split Sn 5p.", "The remaining notes are on the crystal's structure and ground state.", "r²SCAN puts grey tin, the reference for Sn, about 0.1 eV per atom too far below white tin, the metal (against the real difference in Mehl et al., arXiv:2010.07168). So a metal's formation energy can be about 0.1 eV too high for each Sn atom, as our fit to measured intermetallics also finds, with a wide scatter. That changes its energy above the hull only where elemental Sn is a competing phase."], "caution": "The crystal's structure or ground state is in some doubt; see the notes after the results.", "structure": {"cell": {"a": 4.948, "b": 3.341, "c": 17.394}, "sites": [["Mg", "2a", 0, 0, 0], ["Mg", "2a", 0, 0, 0.3388], ["Mg", "2b", 0.5, 0, 0.122], ["Sn", "2a", 0, 0, 0.6547], ["Sn", "2b", 0.5, 0, 0.4656], ["Sn", "2b", 0.5, 0, 0.7815]], "relaxed_in": "r²SCAN", "starting_structure": "a calculated one from the Alexandria database"}, "values": {"filled_shells": {"Sn 5s": {"electrons_per_atom": 1.8, "centre_eV": -7.04, "lower_mark_eV": -9.6, "upper_mark_eV": -2.1}, "Sn 5p": {"electrons_per_atom": 3.2, "centre_eV": -2.92, "lower_mark_eV": -6.7, "upper_mark_eV": -0.6}}, "states_at_the_fermi_level_per_eV_per_atom": 0.42, "mean_states_per_eV_per_atom_in_ranges_from_the_fermi_level": {"−1.5 to 0 eV": 0.41, "−0.3 to 0 eV": 0.43, "0 to 0.3 eV": 0.4, "0 to 1.5 eV": 0.43}, "shares_at_the_fermi_level_percent": {"Sn 5p": 64, "Sn 5s": 8, "the rest": 28}, "states_at_the_fermi_level_per_eV_per_atom_of_its_element": {"Sn 5s": 0.066, "Sn 5p": 0.54}}, "ground_state": {"method": "r²SCAN", "program": "our DFT code", "energy_above_hull_meV_per_atom": 174, "magnetic_order": "none"}, "notes_on_the_results": {"notes": ["Within 1.5 eV of the Fermi level the density of states, per eV and atom and averaged over about 0.1 eV, is highest (0.53) at +0.90 eV. Within 1.5 eV of the Fermi level it is lowest (0.37) at +1.30 eV.", "The remaining notes are on the crystal's structure and ground state.", "Another structure of this formula, one from the Materials Project in space group R-3m, lies 70 meV per atom below the crystal."]}, "run_times": {"this_property": ["Our DFT code, r²SCAN single point with density of states (6 atoms, 847 k-points, 5,200-point k-mesh for the density of states): 44 s on 16 vCPUs (Intel Xeon)."]}}